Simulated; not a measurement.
{"formula": "In2WO4", "space_group": "P-3m1", "property": "core-level binding energy in X-ray photoemission", "of": {"line": "In 3d5/2"}, "method": {"name": "r²SCAN+U (U = 3 eV on W) without the valence electrons' spin–orbit coupling, with a core electron taken out of one atom in a supercell of 84 atoms, and the valence electrons relaxed (ΔSCF)", "program": "dft", "known_error": "We have set no line with a U against a measurement. Without one, r²SCAN's own energies in crystals with a gap were usually too high, by up to 1.3 eV for a 1s line and 3.8 for others."}, "notes": ["The hole leaves the supercell charged. The DFT code adds 0.31 eV for its periodic images, with the electrons' permittivity of 4.6 to 5.2 that it gives in r²SCAN.", "Counted from the valence band's top, an energy tells as much of that top as of the atom's charge, and a spectrum that is counted from the Fermi level would lie higher.", "The sites of In are numbered as the structure lists them, and a value without a site is the mean over its atoms.", "The energies are the calculation's own, with no measured line to set their scale. In the supercell, the DFT code's search for a lower state of the electrons was off. Satellites, vibrations and surfaces are left out.", "The remaining notes are on the crystal's structure and ground state.", "In our tests on oxides, the gap in r²SCAN with a U missed measured ones by 0.5 eV on average, and was about as often too wide as too narrow."], "caution": "The crystal's structure or ground state is in some doubt; see the notes after the results.", "values": {"binding_energy_from_the_valence_band_top_eV": 444.2, "binding_energy_from_the_valence_band_top_by_site_eV": {"In1": 444.04, "In2": 443.94, "In3": 444.42}, "counted_from": "the valence band's top"}, "structure": {"cell": {"a": 6.162, "c": 8.229}, "sites": [["In", "1a", 0, 0, 0], ["In", "1b", 0, 0, 0.5], ["In", "2d", "1/3", "2/3", 0.1839], ["W", "2d", "1/3", "2/3", 0.6731], ["O", "2d", "1/3", "2/3", 0.454], ["O", "6i", 0.1766, 0.8234, 0.7461]], "relaxed_in": "r²SCAN+U (U = 3 eV on W)", "starting_structure": "a guess, made by putting other elements into another crystal's structure, and relaxing or resizing it with learned potentials"}, "ground_state": {"method": "r²SCAN+U", "program": "dft", "energy_above_hull_meV_per_atom": 228, "magnetic_order": "none"}, "notes_on_the_results": {"notes": ["The same calculation in plain r²SCAN gives a mean of 444.21 eV.", "The remaining notes are on the crystal's structure and ground state.", "The lowest calculated mixture of competing phases rests on the fitted energy of W, with which that metal's compounds are usually off by 0.1 eV for each of its atoms, and seldom by over 0.3. Alloys and other metal-rich compounds of W are left out in r²SCAN+U, and one of them might lower the mixture."]}, "run_times": {"this_property": ["r²SCAN+U single point (14 atoms, 24 k-points): 9 s on 4 vCPUs (Intel Xeon).", "r²SCAN DFPT permittivity and Born charges with their ground state (14 atoms, 100 k-points, further k-points of its own for the field's response): 14 s on 16 vCPUs (AMD EPYC).", "pydefect, image-charge correction: 2 s on 4 vCPUs (AMD EPYC).", "r²SCAN+U ΔSCF core-level binding energy from a ground state and a spin-polarised core-hole run, 3 runs (84 atoms, 4 k-points): 46 to 69 s each on 16 vCPUs (AMD EPYC), summing to 2.8 min.", "r²SCAN single point (14 atoms, 24 k-points): 8 s on 4 vCPUs (Intel Xeon).", "r²SCAN ΔSCF core-level binding energy from a ground state and a spin-polarised core-hole run, 3 runs (84 atoms, 4 k-points): 74 s to 1.8 min each on 16 vCPUs, summing to 4.5 min.", "Together these used 2.0 vCPU-hours."]}}